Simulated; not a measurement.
{"formula": "Nb3Rh2In3", "space_group": "P-62m", "property": "Bader charges", "method": {"name": "r²SCAN, with Bader's analysis of the density", "program": "our DFT code", "known_error": "In our tests on over 100 crystals, our DFT code's and VASP's mean charges of an element differed by 0.01 e in the median, and by about 0.3 e at most, in perchlorates, where our DFT code's match a calculation with all the electrons."}, "notes": ["A Bader charge is not an oxidation state: in a salt it's usually smaller, and in an alloy it also counts how the atoms share the space.", "Our own script averages the atoms' charges, and gives any maximum of the density on a bond between two like atoms of a non-metal or metalloid to those atoms.", "Electrons between the atoms, as in an electride, count as an atom's unless the density has a maximum there."], "structure": {"cell": {"a": 7.543, "c": 2.955}, "sites": [["Nb", "3f", 0.4001, 0, 0], ["Rh", "2d", "1/3", "2/3", 0.5], ["In", "3g", 0.7592, 0, 0.5]], "relaxed_in": "r²SCAN", "starting_structure": "a calculated one from the Alexandria database"}, "values": {"mean_charges_e": {"Nb": 0.96, "Rh": -1.16, "In": -0.18}, "mean_basin_volumes_Å3": {"Nb": 15.3, "Rh": 19.0, "In": 20.6}}, "ground_state": {"method": "r²SCAN", "program": "our DFT code", "energy_above_hull_meV_per_atom": 76, "magnetic_order": "none"}, "run_times": {"this_property": ["Our DFT code, r²SCAN single point with Bader charges (8 atoms, 833 k-points): 36 s on 4 vCPUs (Intel Xeon)."]}}